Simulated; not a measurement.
{"formula": "AgSe2", "space_group": "C2/m", "property": "electric field gradients and quadrupole couplings", "method": {"name": "r²SCAN+rVV10", "program": "dft", "known_error": "In our tests on 74 crystals, 83 quadrupole couplings of various elements lay typically 10% from the measured ones, and within 25% four times in five, though small ones can be far off."}, "notes": ["The gradients are for atoms at rest. Vzz is the tensor's principal value of largest size. A site's number counts its element's sites in the structure's order.", "The remaining notes are on the crystal's structure and ground state.", "r²SCAN+rVV10 puts Cu's and Ag's filled d levels too high, so such a compound's gap is typically 0.6 to 1.1 eV too narrow, and can close."], "caution": "Some of these results are doubtful; see the notes after them.", "structure": {"cell": {"a": 13.389, "b": 3.893, "c": 5.644, "beta": 109.1}, "sites": [["Ag", "4i", 0.0351, 0, 0.2762], ["Se", "4i", 0.3361, 0, 0.7662], ["Se", "4i", 0.3911, 0, 0.1995]], "relaxed_in": "r²SCAN+rVV10", "starting_structure": "a calculated one from the Alexandria database"}, "values": {"sites": {"Ag": {"Vzz_1e21_V_per_m2": 12.1, "asymmetry": 0.11, "Vzz_axis": "towards a neighbouring Ag"}, "Se1": {"Vzz_1e21_V_per_m2": 38.6, "asymmetry": 0.16}, "Se2": {"Vzz_1e21_V_per_m2": 38.2, "asymmetry": 0.07}}}, "ground_state": {"method": "r²SCAN+rVV10", "program": "dft", "energy_above_hull_meV_per_atom": 38, "magnetic_order": "none"}, "notes_on_the_results": {"notes": ["By Löwdin's projections, Ag's d orbitals hold 9.79 electrons, and dxy + dx²−y² − (dxz + dyz)/2 − dz² is −0.09, with z along the axis of Vzz. These counts move charge from anions to cations, so they compare only between sites with like neighbours, and to about 0.03 electron. A positive imbalance makes Vzz more positive, but uneven p orbitals, which aren't counted, often outweigh it.", "At Se1 and Se2, a coarser mesh of k-points may change the gradient by up to a quarter, or by 0.04 × 10²¹ V/m² where it is small.", "The remaining notes are on the crystal's structure and ground state.", "The crystal lies 38 meV per atom above another structure of this formula, one built by analogy with a form of CuSe₂, in space group Pa-3."]}, "run_times": {"this_property": ["r²SCAN+rVV10 single point with electric field gradients, 2 runs (6 atoms): 19 s (1,500 k-points) and 30 s (3,000 k-points) on 16 vCPUs (Intel Xeon).", "r²SCAN+rVV10 single point (6 atoms, 648 k-points): 12 s on 16 vCPUs (Intel Xeon).", "Together these used 16 vCPU-minutes."]}}